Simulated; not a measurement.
{"formula": "ZnCrP2O7", "space_group": "P-1", "property": "band gap and magnetic moments under pressure", "method": {"name": "r²SCAN+U (U = 1 eV on Cr), from cells of slightly less and more volume with the shape and atoms relaxed, at 0 K", "program": "dft", "known_error": "In our tests of r²SCAN on nine mostly stiff crystals without moments, the gap's dE/d ln V was on average 1.0 eV from the measured one and its dE/dP 7 meV per GPa, though a soft crystal's error per GPa can be many times that, and those tests say nothing of a magnet's slopes."}, "notes": ["The remaining notes are on the crystal's structure and ground state.", "In our tests on oxides, the gap in r²SCAN with a U missed measured ones by 0.5 eV on average, and was about as often too wide as too narrow.", "r²SCAN+U can choose the wrong magnetic order, or give one to a crystal that really has none."], "caution": "The crystal's structure or ground state is in some doubt; see the notes after the results.", "structure": {"cell": {"a": 5.427, "b": 6.427, "c": 7.469, "alpha": 80.75, "beta": 87.35, "gamma": 71.97}, "sites": [["Zn", "2i", 0.1729, 0.3446, 0.3558], ["Cr", "2i", 0.2185, 0.8413, 0.824], ["P", "2i", 0.2787, 0.8002, 0.3826], ["P", "2i", 0.3146, 0.3144, 0.9078], ["O", "2i", 0.1068, 0.6512, 0.4296], ["O", "2i", 0.1177, 0.0426, 0.3236], ["O", "2i", 0.1429, 0.5457, 0.8278], ["O", "2i", 0.1967, 0.136, 0.8911], ["O", "2i", 0.4044, 0.3086, 0.1004], ["O", "2i", 0.4197, 0.7226, 0.2022], ["O", "2i", 0.4706, 0.7779, 0.5294]], "relaxed_in": "r²SCAN+U (U = 1 eV on Cr)", "starting_structure": "a calculated one from the Materials Project"}, "values": {"gap_slope_with_pressure_meV_per_GPa": -14.4, "gap_slope_with_log_volume_eV": 1.6, "least_direct_gap_slope_with_log_volume_eV": 1.95, "log_moment_slope_with_log_volume": 0.05, "hydrostatic_bulk_modulus_GPa": 111}, "ground_state": {"method": "r²SCAN+U", "program": "dft", "energy_above_hull_meV_per_atom": 28, "band_gap_eV": 2.46, "magnetic_order": "ferromagnetic", "kind_of_order_is_decided_in_this_method": false}, "notes_on_the_results": {"notes": ["With 2% less and more volume (steps of 0.02 in ln V), and the shape and atoms relaxed, in the same magnetic order, the pressure changes by +2.45 and −1.97 GPa, which is a bulk modulus of 111 GPa. Each 1% of volume changes a by 0.29%, b by 0.20% and c by 0.53%, and the angles too.", "The r²SCAN+U gap changes by −36 meV when squeezed and by +28 meV when stretched, so dE/d ln V is 1.60 eV and dE/dP is −14.4 meV per GPa.", "The least direct gap changes by −36 meV when squeezed and by +42 meV when stretched, so its dE/d ln V is 1.95 eV and its dE/dP is −17.7 meV per GPa.", "The integral of the spin density's size, which is 0.37 μB per atom, changes by −0.09% when squeezed and by +0.09% when stretched, so d ln m/d ln V is 0.05. The net moment doesn't change.", "The remaining notes are on the crystal's structure and ground state.", "The magnetic order is undecided, since the lowest states are too close to rank with confidence.", "The gap depends on the order: in r²SCAN+U and on the same k-points, another state, with opposed spins and no net moment, has a gap that is 0.20 eV wider."]}, "run_times": {"this_property": ["r²SCAN+U relaxation in a fixed cell, 11 runs (22 atoms, 160 k-points, spin-polarised): from 49 s (2 steps) to 2.6 min (7 steps) on 16 vCPUs (AMD EPYC), summing to 18 min.", "r²SCAN+U single point with band energies, 3 runs (22 atoms, 160 k-points, spin-polarised): from 32 s (bands at 65 k-points) to 43 s (bands at 95 k-points) on 16 vCPUs (AMD EPYC), summing to 1.8 min.", "Together these used 5.2 vCPU-hours."]}}